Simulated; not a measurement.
{"formula": "CaLaAgTe3", "space_group": "P2_1/m", "property": "point defect", "of": {"defect": "La vacancy"}, "method": {"name": "r²SCAN+rVV10 supercell at one k-point, searched from several starting structures in PBEsol, corrected for its size, and set against HSE06's band edges", "program": "VASP 6.6.1, with our DFT code for the band edges and the permittivity, and pydefect 0.10.1 for the correction"}, "notes": ["Charges from +3 to −3 were calculated, in a supercell of 48 atoms whose images lie 11.7 Å apart. There, at one mean-value k-point, away from Γ, VASP relaxed 35 defect structures with PBEsol, and then, with r²SCAN+rVV10, the best at each charge that the defect held. A relaxation stops, often at its first step in the second functional, once it is predicted to gain under 4 meV more in the first or 8 meV in the second, and that gain is counted. One that runs out of steps may have up to 50 meV left. The size correction (after Kumagai and Oba) uses a static permittivity of 12.6 to 17.5 by axis.", "The remaining notes are on the crystal's structure and ground state.", "r²SCAN+rVV10 puts Cu's and Ag's filled d levels too high, so such a compound's gap is typically 0.6 to 1.1 eV too narrow, and can close.", "With spin–orbit coupling a gap in r²SCAN+rVV10 is usually too narrow, so it needn't be nearer the real one than the gap without."], "caution": "Some of these results are doubtful; see the notes after them.", "values": {"host_band_gap_eV": 1.25, "stable_charges": [1, -3], "further_charges_may_be_stable": true, "transition_levels": [{"charges": "+1/-3", "above_valence_band_eV": 0.33, "below_conduction_band_eV": 0.92}], "formation_energy_with_fermi_level_at_valence_band_top_eV": {"+1": 2.6, "-1": 3.31, "-3": 3.93}, "formation_energy_with_fermi_level_in_mid_gap_eV": 2.05, "growth_for_these_energies": {"favours_the_defect": "most", "chemical_potentials_from_elements_at_0_K_eV": {"La": -4.44}, "in_equilibrium_with": ["the phases into which the crystal would decompose, in its place", "elemental Ag", "solid LaTe₂ from the Materials Project", "solid Ag₂Te from the Materials Project"]}, "opposite_growth": {"chemical_potentials_from_elements_at_0_K_eV": {"La": -4.22}, "in_equilibrium_with": ["the phases into which the crystal would decompose, in its place", "solid LaTe₂ from the Materials Project", "solid La₆Te₁₁ from our own calculations"], "adds_to_formation_energy_eV": 0.22}}, "structure": {"cell": {"a": 8.944, "b": 4.37, "c": 9.805, "beta": 102.97}, "sites": [["Ag", "2e", 0.0803, 0.25, 0.0794], ["Ca", "2e", 0.6685, 0.25, 0.6651], ["La", "2e", 0.1865, 0.25, 0.7419], ["Te", "2e", 0.0867, 0.25, 0.3697], ["Te", "2e", 0.5815, 0.25, 0.3374], ["Te", "2e", 0.7459, 0.25, 0.9963]], "relaxed_in": "r²SCAN+rVV10", "starting_structure": "a calculated one from the Alexandria database"}, "ground_state": {"method": "r²SCAN+rVV10", "program": "our DFT code", "energy_above_hull_meV_per_atom": 21, "magnetic_order": "none"}, "notes_on_the_results": {"notes": ["Aligned by the mean electrostatic potential, HSE06's valence-band top lies 0.23 eV below r²SCAN+rVV10's, and its conduction-band bottom 0.07 eV above r²SCAN+rVV10's, whose gap is 0.95 eV with the supercell's settings. These values leave out spin–orbit coupling, which narrows the ground state's gap by 0.20 eV. Unless it is said below, a deep level stays put while those edges move, so its depth changes by that edge's shift.", "The level (+1/−3) is where those two charges cross, but the charge −2 may be stable between them, since no state was found that holds its hole, but with a calculated band mass of 0.52 free-electron masses that would be bound too tightly for a hydrogen-like model. Whatever that state's energy, the charges −1 and −3 cross 0.31 eV above the valence-band top and 0.94 eV below the conduction-band bottom. The charge of +1 may not be stable at all, since the state at a charge of −2 may lie lower.", "At a charge of −3, its 7 nearest Te (at first 3.23 to 3.56 Å away) move about 0.05 Å outwards, and its 3 nearest Ag (at first 3.64 to 3.93 Å away) move about 0.05 Å inwards. At a charge of +1, one Te atom nearby moves 2.4 Å towards the site, and then has 4 Te at 2.85 to 3.48 Å.", "At a charge of −1 it or the atoms near it can rearrange, but the best such structure that was found misses being stable by 0.05 eV where it comes nearest: its 7 nearest Te (at first 3.23 to 3.56 Å away) move by up to 0.1 Å outwards and 0.4 Å inwards, and its 3 nearest Ag (at first 3.64 to 3.93 Å away) move by up to 0.4 Å outwards, and two Te have formed a bond of 2.97 Å.", "These energies put the crystal 21 meV per atom above its competing phases of other formulas, which is within the functional's error, so it is taken as level with them, which narrows the chemical potentials' range or fixes them.", "At a charge of −1 or above, the vacancy's holes can bond the anions around it in many ways. So further starting structures brought those anions together, or moved one towards the empty site. The most promising new structures, if any, were also relaxed in r²SCAN+rVV10, and count where it finds them clearly lower. A still lower one isn't ruled out. Much of the conduction-band bottom lies on La, whose 4f levels r²SCAN+rVV10 misplaces, so the defect's levels are less sure than usual.", "These further numbers aren't settled. By r²SCAN+rVV10's own states, at +1, 0, −1 and −3, (+1/−3) lies 0.33 eV above the valence-band top. With a calculated band mass of 0.52 free-electron masses, a hydrogen-like model would bind the hole at a charge of −2 by roughly 0.28 eV, though it doesn't hold for so tight an orbit.", "The size correction reaches 1.9 eV, so the energy at a charge of −3 is less sure. Only the nearest neighbours are listed, so longer bonds may be left out."], "on_the_method": {"known_error": "This sort of defect wasn't checked systematically, but donors' levels deeper than 0.1 eV were 0.4 eV from measured ones on average, and anion vacancies' 0.6 eV; formation energies were 0.5 eV off for Schottky and Frenkel pairs, nearly all in halides, and a like calculation of neutral oxygen vacancies was 0.8 eV off."}}, "run_times": {"this_property": ["Our DFT code, r²SCAN single point, 2 runs (12 atoms): 14 s (24 k-points) and 23 s (100 k-points) on 4 vCPUs (AMD EPYC).", "Our DFT code, r²SCAN single point with band energies, 2 runs (12 atoms, 72 k-points): 11 s (bands at 33 k-points) and 19 s (bands at 124 k-points) on 16 vCPUs (AMD EPYC).", "Our DFT code, r²SCAN single point with band energies, 2 runs (12 atoms): 15 s (48 k-points, bands at 4 k-points) and 20 s (72 k-points, bands at 22 k-points) on 4 vCPUs.", "Our DFT code, HSE06 single point with band energies (12 atoms, 48 k-points, bands at 3 k-points): 2.3 min on 32 vCPUs (Intel Xeon).", "Our DFT code, HSE06 single point (12 atoms, 48 k-points): 97 s on 32 vCPUs (Intel Xeon).", "Our DFT code, r²SCAN DFPT Γ-point phonons, permittivity and Born charges with their ground state (12 atoms, 72 k-points, further k-points of its own for the field's response): 1.9 min on 16 vCPUs (AMD EPYC).", "pydefect, finite-size charge corrections, 40 runs: 2 to 4 s each on 4 vCPUs, summing to 1.9 min.", "Its runs, timed or not, include those on the perfect crystal, and any on an element, but not those behind its hull of competing phases."]}}